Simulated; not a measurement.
{"formula": "Rb2KPuCl6", "space_group": "P2_1/c", "property": "relaxed structure and formation energy", "method": {"name": "r²SCAN+U (U = 1 eV on Pu)", "program": "dft", "known_error": "On 18 oxides and halides of Np and Pu in our tests, each left out of the fit of its elements' energies, it missed measured formation enthalpies by 0.04 eV per atom on average, but, partly against estimated enthalpies, it put some halides 0.05 to 0.27 too low."}, "notes": ["A learned potential took the relaxation's first steps, and DFT finished it. No distortion of lower symmetry was looked for, except any that an order of spins or orbitals brings, so the crystal may be unstable against one.", "The values with spin–orbit coupling rest on a further run, with no atom moved and the spins started along c. All the others leave it out.", "The hull is built from a list of measured and predicted phases of these elements, in the same method. Most of those were relaxed by a learned potential and then loosely by DFT, which in a few left the potential's cell as it was.", "The energies of the metals with a U, and of O₂, F₂ and Cl₂, each have a shift that is fitted to measured formation enthalpies.", "The density takes Pu's mass number as 244.", "A label such as Cl1 counts that element's sites, in the structure's order.", "The formation energy is relative to bcc Rb, bcc K, Pu's fitted energy and Cl₂'s fitted energy.", "Our list of phases has no other structure of this formula, so none was compared.", "The moments on plutonium are the spins alone, without the orbital moment, which opposes the spin and is usually as large or larger. The real moments on plutonium, and their order, may be quite different, or they may vanish. With five 5f electrons plutonium's real moment is about 1 μB at most, and with six it is zero, so a larger spin here doesn't mean a larger real moment.", "Plutonium has no stable isotope, so this crystal is radioactive.", "The formation energy isn't corrected for spin–orbit coupling.", "In our tests on NpO₂ and PuO₂, the gap in r²SCAN+U was 0.9 to 1.4 eV too narrow (against the measured gaps in McCleskey et al., J. Appl. Phys. 113, 013515, 2013).", "With spin–orbit coupling a gap in r²SCAN+U is usually too narrow, so it needn't be nearer the real one than the gap without.", "r²SCAN+U can choose the wrong magnetic order, or give one to a crystal that really has none."], "caution": "Some of these results are doubtful; see the notes after them.", "structure": {"cell": {"a": 7.639, "b": 8.119, "c": 13.222, "beta": 124.1}, "sites": [["Rb", "4e", 0.2209, 0.0719, 0.7471], ["K", "2a", 0, 0, 0], ["Pu", "2d", 0.5, 0, 0.5], ["Cl", "4e", 0.1565, 0.1844, 0.4467], ["Cl", "4e", 0.2611, 0.7202, 0.4373], ["Cl", "4e", 0.3785, 0.0437, 0.2651]], "relaxed_in": "r²SCAN+U (U = 1 eV on Pu)", "before_relaxation": {"source": "a calculated one from the Alexandria database", "space_group": "P2_1/c", "cell": {"a": 7.742, "b": 8.188, "c": 13.533, "beta": 124.8}, "sites": [["Rb", "4e", 0.227, 0.0667, 0.7504], ["K", "2a", 0, 0, 0], ["Pu", "2d", 0.5, 0, 0.5], ["Cl", "4e", 0.1634, 0.1865, 0.4441], ["Cl", "4e", 0.2636, 0.7217, 0.44], ["Cl", "4e", 0.3797, 0.0458, 0.269]]}}, "values": {"formation_energy_eV_per_atom": -2.358, "energy_above_hull_meV_per_atom": 15, "band_gap_eV": 2.07, "gap_is_direct": true, "least_direct_gap_eV": 2.07, "density_g_per_cm3": 3.26, "volume_Å3_per_atom": 33.95, "magnetic_order": "ferromagnetic", "kind_of_order_is_decided_in_this_method": false, "net_moment_μB_per_formula_unit": 5.0, "band_gap_with_spin_orbit_eV": 1.83, "dimensions_of_bonding": 3, "is_polar": false, "nearest_neighbours_Å": {"Pu–Cl": 2.72, "K–Cl": 3.07, "Rb–Cl": 3.29}, "neighbours": {"Rb": "8 Cl at 3.29 to 4.00 Å [1 more Cl at 4.59 Å]", "K": "6 Cl (4 at 3.07 and 2 at 3.12 Å) [KCl₆ octahedron, angles 86 to 94°]", "Pu": "6 Cl (2 at 2.72, 2 at 2.74 and 2 at 2.75 Å) [PuCl₆ octahedron]", "Cl1": "1 Pu at 2.75 Å, 1 K at 3.07 Å and 3 Rb (1 at 3.31, 1 at 3.55 and 1 at 3.83 Å)", "Cl2": "1 Pu at 2.74 Å, 1 K at 3.12 Å and 3 Rb (1 at 3.34, 1 at 3.51 and 1 at 4.00 Å)", "Cl3": "1 Pu at 2.72 Å, 1 K at 3.07 Å and 2 Rb at 3.29 and 3.31 Å"}, "lowest_mixture_of_other_formulas": [{"formula": "Rb2PuCl5", "space_group": "Pnma", "share_of_atoms": 0.8, "formation_energy_eV_per_atom": -2.41, "structure_is_from": "the Materials Project"}, {"formula": "KCl", "space_group": "Fm-3m", "share_of_atoms": 0.2, "formation_energy_eV_per_atom": -2.226, "structure_is_from": "the Materials Project"}], "energy_above_that_mixture_meV_per_atom": 15}, "notes_on_the_results": {"notes": ["The magnetic order is undecided, since the lowest states are too close to rank with confidence. The spins lie 7.6 Å or more apart and hardly couple, so they would be paramagnetic at all but the lowest temperatures.", "Occupations of the f shells' natural orbitals, out of 1 for each spin, with U = 1 eV on Pu: Pu, majority 1.00, 0.99 × 4, 0.07, 0.06 and minority 0.04 × 2, 0.03, 0.02 × 2, 0.01, 0.00. These 5f orbitals are found without spin–orbit coupling, which would mix them, so the real states are combinations of them.", "The electrons with a U may settle in several states, and this is the lowest that a search found in this cell.", "The band gap is direct, at the zone-boundary point k = (0, 0.5, 0). Both edges of the gap belong to the majority spin. The valence bands are as high at Γ, to within 0.01 eV. Here k is in the reciprocal axes of the conventional cell."]}, "run_times": {"relaxation_and_ground_state": ["The learned potential PET-OMat, first guess at the structure, which DFT may not use (20 atoms): 10 s on 4 vCPUs (AMD EPYC).", "r²SCAN+U single point, 12 runs (spin-polarised): from 15 s (20 atoms, 12 k-points, light settings) to 2.7 min (40 atoms, 36 k-points) on 16 vCPUs, summing to 13 min.", "r²SCAN+U single point, 4 runs (20 atoms, spin-polarised, light settings): from 25 s to 81 s (both of those: 8 k-points) on 4 vCPUs, summing to 3.0 min.", "r²SCAN+U search for the lowest filling of the orbitals, 2 runs (20 atoms, 4 k-points, spin-polarised, light settings): 38 s to 4.1 min each on 4 vCPUs (AMD EPYC).", "r²SCAN+U relaxation (20 atoms, 18 k-points, spin-polarised, 7 steps): 3.2 min on 16 vCPUs (AMD EPYC).", "r²SCAN+U single point with band energies, 3 runs (20 atoms, spin-polarised): from 29 s (12 k-points, bands at 17 k-points) to 2.2 min (72 k-points, bands at 70 k-points) on 16 vCPUs, summing to 3.6 min.", "r²SCAN+U+SOC single point with band energies, 2 runs (20 atoms, 12 k-points): 3.3 min (bands at 17 k-points) and 10 min (with a search for the band edges over many further k-points) on 16 vCPUs (AMD EPYC).", "Together these used 9.3 vCPU-hours."]}}